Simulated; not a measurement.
{"formula": "K2PO3F", "space_group": "Pnma", "property": "dielectric response", "method": {"name": "r²SCAN perturbation theory, at 0 K", "program": "dft", "known_error": "In our tests against measurements, in r²SCAN, electronic permittivities of main-group and closed-shell compounds were typically 4% too high (65 crystals), and static ones under 20 were 4% off (85, mostly measured at room temperature)."}, "notes": ["The indices and the reflectance, at normal incidence, hold well below the gap and above the vibrations, and the polarisability is by Clausius and Mossotti's relation. A single permittivity is a mean over directions, and the single index and the reflectance follow from the mean electronic permittivity. The principal indices are listed lowest first, and the birefringence is their spread.", "Tensors have x along a and y in the plane of a and b, and a Born tensor is that of the atom at its site's listed position, with a row for each direction of the field. An element's sites are numbered in the structure's order.", "The listed frequencies are harmonic, at Γ and transverse, with each degenerate set given once. Stability away from Γ wasn't calculated.", "The remaining notes are on the crystal's structure and ground state.", "The gap in r²SCAN is typically 20 to 30% too narrow, by our tests."], "caution": "Some of these results are doubtful; see the notes after them.", "structure": {"cell": {"a": 7.554, "b": 5.935, "c": 10.075}, "sites": [["K", "4c", 0.0121, 0.25, 0.2196], ["K", "4c", 0.1724, 0.25, 0.5734], ["P", "4c", 0.2366, 0.25, 0.9118], ["O", "4c", 0.3205, 0.25, 0.048], ["O", "8d", 0.2381, 0.5356, 0.334], ["F", "4c", 0.0232, 0.25, 0.9443]], "relaxed_in": "r²SCAN", "starting_structure": "a calculated one from the Materials Project"}, "values": {"static_permittivity": 6.15, "electronic_permittivity": 2.18, "ionic_permittivity": 3.97, "refractive_index": 1.48, "principal_refractive_indices": [1.461, 1.481, 1.484], "birefringence": 0.023, "reflectance_below_the_gap": 0.037, "electronic_polarisability_Å3_per_formula_unit": 7.59, "static_permittivity_tensor": [[5.03, 0, 0], [0, 6.61, 0], [0, 0, 6.81]], "electronic_permittivity_tensor": [[2.13, 0, 0], [0, 2.2, 0], [0, 0, 2.19]], "born_charges_e": [{"site": "K1", "mean": 1.21, "tensor": [[1.23, 0, -0.01], [0, 1.18, 0], [0.04, 0, 1.21]]}, {"site": "K2", "mean": 1.17, "tensor": [[1.17, 0, 0.03], [0, 1.18, 0], [0.04, 0, 1.16]]}, {"site": "P", "mean": 2.93, "tensor": [[2.67, 0, 0.06], [0, 3.09, 0], [0.08, 0, 3.03]]}, {"site": "O1", "mean": -1.43, "tensor": [[-1.2, 0, -0.36], [0, -1.2, 0], [-0.28, 0, -1.89]]}, {"site": "O2", "mean": -1.43, "tensor": [[-1.05, -0.11, -0.04], [-0.04, -1.82, -0.37], [0.04, -0.39, -1.41]]}, {"site": "F", "mean": -1.03, "tensor": [[-1.77, 0, 0.23], [0, -0.61, 0], [0.22, 0, -0.7]]}], "infrared_active_frequencies_cm-1": [50, 70, 80, 93, 104, 108, 109, 120, 135, 143, 149, 152, 158, 161, 170, 185, 361, 364, 374, 516, 519, 522, 524, 535, 668, 682, 1002, 1004, 1157, 1171, 1209], "permittivity_that_each_adds": [0.01, 0.02, 0.0, 0.0, 0.86, 1.04, 0.0, 0.0, 0.12, 0.0, 0.05, 0.01, 0.27, 0.48, 0.61, 0.08, 0.0, 0.0, 0.0, 0.03, 0.02, 0.04, 0.02, 0.0, 0.13, 0.0, 0.01, 0.0, 0.07, 0.07, 0.0], "other_optical_frequencies_cm-1": [31, 34, 53, 58, 59, 73, 81, 84, 86, 90, 94, 94, 98, 103, 108, 111, 114, 115, 119, 126, 138, 143, 146, 148, 149, 156, 160, 179, 190, 363, 364, 367, 371, 371, 520, 520, 522, 525, 526, 528, 535, 687, 701, 1009, 1010, 1156, 1168, 1168, 1173, 1174], "highest_polar_longitudinal_frequency_cm-1": 1231}, "ground_state": {"method": "r²SCAN", "program": "dft", "energy_above_hull_meV_per_atom": 0, "magnetic_order": "none"}, "notes_on_the_results": {"notes": ["Of the 3.97 that the ions add to the mean permittivity, 1.04 comes from the vibration at 108 cm⁻¹ (kinetic energy 62% K and 29% O), 0.86 from that at 104 cm⁻¹ (78% K) and 0.61 from that at 170 cm⁻¹ (61% K, 20% O and 12% P). The polar vibrations' mean frequency, weighted by what each adds and taken over inverse squares, is 130 cm⁻¹.", "The lowest optical vibration's kinetic energy is 98% O, and the highest one's 55% O and 45% P.", "The lowest vibration at Γ, at 31 cm⁻¹, is too near zero to tell whether the crystal would distort.", "The structure's symmetry forbids piezoelectricity."]}, "run_times": {"this_property": ["r²SCAN DFPT Γ-point phonons, permittivity and Born charges with their ground state (28 atoms, 24 k-points, further k-points of its own for the field's response): 2.0 min on 16 vCPUs (Intel Xeon)."]}}